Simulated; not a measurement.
{"formula": "BaNiSi", "space_group": "Pnma", "property": "relaxed structure and formation energy", "method": {"name": "r²SCAN", "program": "dft", "known_error": "On alloys and other crystals with few anions or none in our tests, it missed measured formation enthalpies by 0.05 eV per atom and volumes by 1.5% on average. Its competing phases and elements may have used any of our builds. Put on one zero, their energies agreed within 0.13 meV per atom in nine of ten, but about one magnetic run in fifty ended in another state."}, "notes": ["A learned potential took the relaxation's first steps, and DFT finished it. No distortion of lower symmetry was looked for, except any that an order of spins or orbitals brings, so the crystal may be unstable against one.", "The hull is built from a list of measured and predicted phases of these elements, in the same method. Most of those were relaxed by a learned potential and then loosely by DFT, which in a few left the potential's cell as it was.", "In our tests the cohesive energies of 22 transition metals missed by 0.4 eV per atom on average, and a compound carries its elements' errors in proportion.", "The states at the Fermi level are averaged over about 0.1 eV.", "The formation energy is relative to bcc Ba, ferromagnetic fcc Ni and diamond Si."], "caution": "Some of these results are doubtful; see the notes after them.", "values": {"formation_energy_eV_per_atom": -0.525, "energy_above_hull_meV_per_atom": 13, "cohesive_energy_eV_per_atom": 4.31, "band_gap_eV": 0.0, "states_at_fermi_level_per_eV_per_atom": 0.64, "unenhanced_sommerfeld_coefficient_mJ_per_K2_per_mol_of_atoms": 1.52, "density_g_per_cm3": 5.03, "volume_Å3_per_atom": 24.65, "magnetic_order": "none", "dimensions_of_bonding": 3, "is_polar": false, "nearest_neighbours_Å": {"Ni–Si": 2.23, "Ba–Ni": 3.17}, "neighbours": {"Ba": "5 Ni at 3.17 to 3.68 Å, 7 Si at 3.50 to 3.70 Å and 4 Ba (2 at 3.84 and 2 at 4.11 Å)", "Ni": "3 Si (2 at 2.23 and 1 at 2.27 Å), 2 Ni at 2.56 Å and 5 Ba at 3.17 to 3.68 Å", "Si": "3 Ni (2 at 2.23 and 1 at 2.27 Å), 7 Ba at 3.50 to 3.70 Å and 2 Si at 3.70 Å"}, "lowest_mixture_of_other_formulas": [{"formula": "BaNi2Si2", "space_group": "Cmcm", "share_of_atoms": 0.417, "formation_energy_eV_per_atom": -0.594, "structure_is_from": "the Materials Project"}, {"formula": "BaNi2Si", "space_group": "Pmmn", "share_of_atoms": 0.333, "formation_energy_eV_per_atom": -0.467, "structure_is_from": "OQMD"}, {"formula": "Ba2Si", "space_group": "Pnma", "share_of_atoms": 0.25, "formation_energy_eV_per_atom": -0.448, "structure_is_from": "the Materials Project"}], "energy_above_that_mixture_meV_per_atom": -10}, "structure": {"cell": {"a": 6.02, "b": 4.107, "c": 11.966}, "sites": [["Ba", "4c", 0.1149, 0.25, 0.1503], ["Ni", "4c", 0.095, 0.25, 0.4579], ["Si", "4c", 0.3786, 0.25, 0.887]], "relaxed_in": "r²SCAN", "before_relaxation": {"source": "a guess, made by putting other elements into another crystal's structure, and relaxing or resizing it with learned potentials", "space_group": "Pnma", "cell": {"a": 5.963, "b": 4.117, "c": 11.959}, "sites": [["Ba", "4c", 0.1207, 0.25, 0.1479], ["Ni", "4c", 0.0988, 0.25, 0.4586], ["Si", "4c", 0.378, 0.25, 0.8874]]}}, "notes_on_the_results": {"notes": ["The crystal lies 13 meV per atom above another structure of this formula, one from our own calculations in space group C2/m. That structure has a formation energy of −0.538 eV per atom and 27.5 Å³ per atom, and is listed with 6 atoms in its primitive cell. On its own mesh of k-points, that structure's gap is zero in r²SCAN.", "The relaxed crystal is itself among the listed phases, one built by analogy with a form of BaNiGe.", "No lower state came from starting with parallel or opposed spins."]}, "run_times": {"relaxation_and_ground_state": ["The learned potential PET-OMat, first guess at the structure, which DFT may not use (12 atoms): 10 s on 4 vCPUs (AMD EPYC).", "r²SCAN single point, 9 runs (12 atoms): from 15 s (120 k-points, light settings) to 40 s (120 k-points, spin-polarised, light settings) on 4 vCPUs (AMD EPYC), summing to 4.4 min.", "r²SCAN single point, 3 runs (spin-polarised, light settings): from 14 s (12 atoms, 120 k-points) to 24 s (24 atoms, 60 k-points) on 16 vCPUs (AMD EPYC), summing to 58 s.", "r²SCAN relaxation (12 atoms, 120 k-points, 5 steps): 15 s on 16 vCPUs (AMD EPYC).", "r²SCAN single point with band energies (12 atoms, 160 k-points, bands at 156 k-points): 13 s on 16 vCPUs (AMD EPYC).", "Together these used 41 vCPU-minutes."]}}